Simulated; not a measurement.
{"formula": "BaYCo4O7", "space_group": "Cc", "property": "magnetic ground state among collinear orders", "method": {"name": "r²SCAN+U (U = 2.3 eV on Co)", "program": "dft", "known_error": "On oxides and halides with a U in our tests, it told rightly whether a magnet has a net moment or is an antiferromagnet in 158 of 184, missed measured ordered moments by 0.3 μB on average, and gave an order to 10 of 11 that really have none. Its competing phases and elements may have used any of our builds. Put on one zero, their energies agreed within 0.13 meV per atom in nine of ten, but about one magnetic run in fifty ended in another state."}, "notes": ["The moments are spins alone, and a site's is that within a sphere whose radius is about 0.4 of its atom's shortest bond.", "A label such as Co1 counts that element's sites, in the structure's order.", "In our tests on oxides, the gap in r²SCAN with a U missed measured ones by 0.5 eV on average, and was about as often too wide as too narrow."], "caution": "Some of these results are doubtful; see the notes after them.", "values": {"magnetic_order": "ferrimagnetic", "kind_of_order_is_decided_in_this_method": true, "net_moment_μB_per_formula_unit": 1.0, "magnetisation_T": 0.066, "site_moments_μB": {"Co1": -2.42, "Co2": -2.39, "Co3": 2.44, "Co4": 2.77, "O1": 0.1, "O3": 0.15, "O4": 0.22, "O5": -0.1, "O7": 0.15}, "list_of_orders": [{"order": "the ground state's order (spins opposed in all of the Co2–Co4 pairs at 3.08 Å, all of the Co2–Co3 pairs at 3.10 Å, all of the Co1–Co4 pairs at 3.15 Å and all at 3.18 Å)", "energy_meV_per_magnetic_atom": -63}, {"order": "spins opposed in all of the Co2–Co4 pairs at 3.08 Å, none of the Co2–Co3 pairs at 3.10 Å, all of the Co1–Co4 pairs at 3.15 Å and none at 3.18 Å", "energy_meV_per_magnetic_atom": -59}, {"order": "spins opposed in all of the Co2–Co4 pairs at 3.08 Å, all of the Co2–Co3 pairs at 3.10 Å, all of the Co1–Co4 pairs at 3.15 Å and none at 3.18 Å", "energy_meV_per_magnetic_atom": -58}, {"order": "parallel spins", "energy_meV_per_magnetic_atom": 0}]}, "structure": {"cell": {"a": 6.312, "b": 10.912, "c": 10.292, "beta": 90.78}, "sites": [["Ba", "4a", 0, 0.1642, 0], ["Y", "4a", -0.0023, 0.162, 0.3807], ["Co", "4a", -0.0024, 0.4942, 0.9428], ["Co", "4a", 0.2462, 0.0961, 0.692], ["Co", "4a", 0.2566, 0.4221, 0.1894], ["Co", "4a", 0.4782, 0.1685, 0.1861], ["O", "4a", -0.0076, 0.4966, 0.7499], ["O", "4a", 0.012, 0.0094, 0.766], ["O", "4a", 0.2133, 0.2628, 0.764], ["O", "4a", 0.2244, 0.247, 0.2357], ["O", "4a", 0.2834, 0.1208, 0.5053], ["O", "4a", 0.2803, 0.4497, 0.0042], ["O", "4a", 0.4445, 0.1622, 0.0067]], "relaxed_in": "r²SCAN+U (U = 2.3 eV on Co)", "starting_structure": "a calculated one from the Materials Project"}, "ground_state": {"method": "r²SCAN+U", "program": "dft", "energy_above_hull_meV_per_atom": 6}, "notes_on_the_results": {"notes": ["By their coarse meshes of k-points, the list's energies can be several meV off.", "The crystal's relaxation moved far from the starting structure.", "Spins are opposed in all of the Co2–Co4 pairs at 3.08 Å and in all of the Co2–Co3 pairs at 3.10 Å.", "This is the lowest state found from 86 collinear starts. The list's distances and energies, per Co, are from rougher runs with fewer k-points, on one structure close to the final one. With the two compared states relaxed and with the full k-points, this state lies 57 meV per Co below parallel spins. The list leaves out further states, from −56 up.", "The electrons with a U may settle in several states, and this is the lowest that a search found in this cell."]}}